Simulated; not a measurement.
{"formula": "CsRbGeSe3", "space_group": "C2/m", "property": "band gap", "method": {"name": "HSE06, without phonons or spin–orbit coupling, but for the values that name the coupling", "program": "dft", "known_error": "In our tests on 150 semiconductors to which it gave 1 to 4 eV, HSE06 missed the measured gap by 0.3 eV on average, and was up to about 1 eV too narrow in ionic ones."}, "notes": ["Coordinates of k are in the reciprocal axes of the conventional cell."], "values": {"band_gap_eV": 2.53, "gap_type": "indirect", "valence_top_at": "Γ", "conduction_bottom_at": "zone-boundary point k = (1, 0, −0.5)", "least_direct_gap_eV": 2.63, "least_direct_gap_at": "zone-boundary point k = (1, 0, −0.5)", "band_gap_with_spin_orbit_eV": 2.53}, "structure": {"cell": {"a": 14.046, "b": 7.239, "c": 10.212, "beta": 125.55}, "sites": [["Cs", "4i", 0.1992, 0, 0.8226], ["Rb", "4i", 0.4156, 0, 0.6376], ["Ge", "4i", 0.1212, 0, 0.1883], ["Se", "4g", 0, 0.2467, 0], ["Se", "4i", 0.1143, 0, 0.4073], ["Se", "4i", 0.3037, 0, 0.2397]], "relaxed_in": "r²SCAN+rVV10", "starting_structure": "a calculated one, made by putting other elements into a structure from the Materials Project or the Crystallography Open Database and relaxing it with the learned potential PET-OMat"}, "ground_state": {"method": "r²SCAN+rVV10", "program": "dft", "energy_above_hull_meV_per_atom": 0, "band_gap_eV": 1.89, "magnetic_order": "none"}, "notes_on_the_results": {"notes": ["Spin–orbit coupling doesn't change the gap in r²SCAN on this structure, and so is taken not to change HSE06's."]}, "run_times": {"this_property": ["HSE06 single point with band energies (12 atoms, 30 k-points, bands at 4 k-points): 26 s on 16 vCPUs (AMD EPYC).", "r²SCAN single point, 2 runs (12 atoms): 11 s (30 k-points) and 22 s (100 k-points) on 4 vCPUs (Intel Xeon).", "r²SCAN single point with band energies (12 atoms, 30 k-points, bands at 73 k-points): 14 s on 16 vCPUs (AMD EPYC).", "r²SCAN single point with band energies (12 atoms, 30 k-points, bands at 32 k-points): 23 s on 4 vCPUs (Intel Xeon).", "r²SCAN+SOC single point with band energies (12 atoms, 30 k-points, with a search for the band edges over many further k-points): 20 s on 16 vCPUs (AMD EPYC).", "Together these used 20 vCPU-minutes.", "Of these, the runs added for a study of the band edges with spin–orbit coupling (methods run: r²SCAN, r²SCAN+SOC) used 13 vCPU-minutes.", "A calculation may also rest on runs that weren't added for it."]}}